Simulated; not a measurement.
{"what": "Modifying a surface, as before an etch: added HCl, on Ge(100)-(2×1), with one H on each dimer atom", "coverage": "3 HCl molecules in the cell, which is 2.3 per nm², or 3/8 for each (1×1) cell of the unreconstructed face", "series": "The coverage changes, through 1, 2, 3, 4 and 6 in the cell.", "method": "Plane-wave PAW DFT in our DFT code, with a smooth cutoff centred on 570 eV, a Γ-centred 3×3 mesh, a dipole correction, and Gaussian smearing of 0.02 eV, extrapolated to zero. Slabs and gases were relaxed in r²SCAN+rVV10. RPBE, rev-vdW-DF2 and HSE06 are single points on the r²SCAN+rVV10 structures and lattice, and of those only rev-vdW-DF2 has dispersion. The cell keeps the untreated lattice, so a modified layer can be strained. Energies have no zero-point, thermal or spin–orbit terms, and none is a barrier. Each slab's energy had a search for lower electronic states, spin-polarised ones included (a lighter one in HSE06). Each gas is the lowest of a few shapes, in each functional's own lowest spin, which needn't be the measured ground state.", "starting_surface": "Ge₅₆H₂₄, over 128.0 Å². The slab was cut from the bulk crystal, with 7 atomic layers and an H-capped back. The lowest 2 layers and their H are held.", "search": "Basin hopping with short anneals, on the learned potentials PET-MAD-XS and PET-MAD-S (1.6), which have no spin, tried 5,495 structures, with the added atoms on the surface, in its bonds and beneath it. From the lowest, 200 more were tried on another learned potential. The lowest structures on like materials, at a lower coverage (repeated at other sites) and with other added elements were also tried here, first on a learned potential. The surface's own atoms could move, but none was added or lost. A structure didn't count if a molecule had come off (but for a hydride that hydrogen bonds hold), if two like added atoms had bonded, if one lay among the held atoms, or if it stood over 6 Å above the starting top. DFT calculated 20 of them and relaxed 19, with PET-MAD-S choosing the optimiser's steps. The lowest in this cell needn't be the real surface's form, nor one that it can reach.", "known_errors": "This kind's check against measurements passed for structures, and missed for energies and levels. In r²SCAN+rVV10, 25 bond lengths of adatoms on metals, Si and Ge were off by a mean 1.3% (0.03 Å), and the commonest site was right in all 30 layers, though for I on Ni(100) the lowest structure was a rebuilt one, and not the measured overlayer. It overbound H, O, Cl and I on metals by a mean 12% of the bond to the free atom (0.41 eV in 14 cases, against a mark of 8%), and by 28% in the four with a halogen. On those 14, rev-vdW-DF2 erred by 12% and RPBE by 5%. They take the lowest calculated coverage, which can be below the measured one. In r²SCAN+rVV10, eight changes of a work function, ionisation energy or electron affinity were off by a mean 38% (0.51 eV, against a mark of 25%), and 11 of 12 measured signs were right. The largest error was 87% (2.6 eV), for O on diamond, where the search found a rebuilt layer that the real surface needn't have. No binding energy was checked on a semiconductor. Against nine measured enthalpies of reactions among main-group gases, the bare electronic energies were off by a mean 2% (0.16 eV) in r²SCAN+rVV10, 8% in RPBE, 5% in rev-vdW-DF2 and 2% in HSE06. Against four of tungsten's fluorides, which also lack spin–orbit coupling, r²SCAN+rVV10 overbound by a mean 7% (0.9 eV). Removal energies haven't been checked against measurements, and aren't etch rates. They can jump by several eV between coverages, with how well the hole heals. Of about 1,600 whose remaining atoms another calculation also reached, a fifth were over 10% lower with the rest in its lowest known form. RPBE's removal energies can be far below the others'. In one test each on Si, TiN and HfO₂, relaxing the slabs in RPBE at its own volume raised them by 1, 5 and 19% (up to 0.65 eV), which closed under a fifth of that difference. A second search, twice as hard and from another seed, ended over 0.05 eV a cell above or below the first in 3 of 78 plain overlayers, and in 33 of 76 rebuilt layers. Those 33 differed by a median 3% of the mean reaction energy (0.04 eV), and four by over 10%. On the same structures and one k-point, VASP differed from our DFT code by a mean 0.7% in both 173 reaction energies (0.01 eV) and 100 removal energies (0.03 eV). Lower structures can still have been missed. A rebuilt layer's shift of levels depends on the structure that its search ended in, which all the methods share. In 76 such layers a second search moved it by a mean 22% (0.24 eV) in r²SCAN+rVV10, and by up to 2 eV, with a change of sign. It moved 78 plain overlayers' shifts by a mean 4%, and seven of those by 0.05 to 0.5 eV.", "lowest_structure_in_r²SCAN+rVV10": "Back bonds broken in the cell: 5. Added atoms that lie beneath a neighbour: 0. Atoms other than H, N, O, S and halogens that lie over 1.2 Å from the starting places that they best match: 3 Ge (up to 5.5 Å; 1 lifted by over 1.5 Å, and at most 1.6). Still whole: 0 of the 3 HCl. New bonds among the surface's own atoms: 2 Ge–Ge.", "reaction_energies_eV (negative is downhill)": [{"reaction": "HCl(g) → HCl(surface, split or whole)", "mean_from_the_starting_surface": {"r²SCAN+rVV10": -0.62, "RPBE": -0.14, "rev-vdW-DF2": -0.53, "HSE06": -0.36}, "methods_on_its_sign": "they agree", "mean_from_2_to_3_in_the_cell": {"r²SCAN+rVV10": -0.47, "RPBE": 0.09, "rev-vdW-DF2": -0.33, "HSE06": -0.21}}], "taking_off_an_atom": {"about": "The energy to take one atom of the surface into the gas, alone or with ligands from within 5 Å. PET-MAD-S ranked up to 12 unlike atoms that have enough within that reach, mostly with only their own and the nearest others, and DFT relaxed what the easiest of those left behind. That had no further search, so each value is an upper bound on its reaction's energy in this cell. A lone atom was taken from a modified site. Bonds and moves are net changes, since a like atom can drop into the hole. Only these products were tried.", "from_this_surface": [{"leaves_as": "GeH₂(g)", "its_unpaired_electrons_in_r²SCAN+rVV10": 0, "energy_eV": {"r²SCAN+rVV10": 2.73, "RPBE": 1.8, "rev-vdW-DF2": 2.4, "HSE06": 2.32}, "methods_on_the_sign": "they agree", "bonds_cut": {"Ge–Ge": 2}, "net_bonds_gained_by_the_rest": {"Ge–Ge": 1}, "its_ligands": "It had 2 of its 2 ligands already.", "atoms_tried": 12, "largest_move_of_the_rest_Å": 1.8}, {"leaves_as": "GeCl₂(g)", "its_unpaired_electrons_in_r²SCAN+rVV10": 0, "energy_eV": {"r²SCAN+rVV10": 2.75, "RPBE": 1.31, "rev-vdW-DF2": 2.09, "HSE06": 2.23}, "methods_on_the_sign": "they agree", "bonds_cut": {"Ge–Ge": 2, "Ge–H": 2, "Ge–Cl": 2}, "net_bonds_gained_by_the_rest": {"Ge–H": 3}, "its_ligands": "It had none of its 2 ligands, and took 2 from other atoms.", "atoms_tried": 8, "largest_move_of_the_rest_Å": 3.47}], "from_the_starting_surface": [{"leaves_as": "GeH(g)", "its_unpaired_electrons_in_r²SCAN+rVV10": 1, "energy_eV": {"r²SCAN+rVV10": 5.78, "RPBE": 4.53, "rev-vdW-DF2": 5.07, "HSE06": 5.62}, "methods_on_the_sign": "they agree", "bonds_cut": {"Ge–Ge": 3}, "its_ligands": "It had 1 of its 1 ligand already.", "atoms_tried": 3, "largest_move_of_the_rest_Å": 1.47, "with_the_rest_in_its_lowest_known_form": {"about": "Another calculation reached a lower structure of the remaining atoms, by taking GeI off the surface with H replaced by I (1 in the cell). Getting there from this one may take several hops, which weren't calculated.", "energy_eV": {"r²SCAN+rVV10": 5.58, "RPBE": 4.3, "rev-vdW-DF2": 4.84, "HSE06": 5.41}}}]}, "the_modified_layer": {"about": "All in r²SCAN+rVV10, as means over each group. For the surface's own atoms, two numbers are the values before and after the modification. Bonds are judged by distance. A back bond joins two of the starting surface's atoms, other than H and terminal groups, and counts as broken once it's 25% longer or another atom has gone into it. ICOHP (more negative for a stronger covalent bond, and not a bond energy) and the bond order ICOBI come from our DFT code's own, still provisional projection, and compare only between bonds of the same elements. Bader's charges are left out where their basins are in doubt. Löwdin's depend on the projection, and show only trends.", "added_atoms": [{"atoms": "3 Cl, bonded to 1 Ge", "height_over_those_Å": 1.81, "Bader_charge_e": -0.56, "Löwdin_charge_e": -0.25, "Cl–Ge": {"length_Å": 2.186, "ICOHP_eV": -6.08, "ICOBI": 0.86}}, {"atoms": "3 H, bonded to 1 Ge", "height_over_those_Å": 0.75, "Bader_charge_e": -0.29, "Löwdin_charge_e": -0.02, "H–Ge": {"length_Å": 1.53, "ICOHP_eV": -6.05, "ICOBI": 0.93}}], "lowest_and_highest_added_atom_over_the_starting_top_Å": [-1.78, 0.97], "mean_distance_to_the_nearest_like_added_atom_Å": {"H": 3.96, "Cl": 4.0}, "the_surface's_atoms": [{"atoms": "3 Ge, bonded to 1 Cl of the added atoms", "rise_Å": -0.01, "Bader_charge_e": [0.31, 0.46], "change_of_Löwdin_charge_e": 0.2, "back_bonds_an_atom": {"before": 3.0, "kept": 2.3, "broken": 0.7, "new": {"Ge": 0.7}}, "kept_back_bonds": {"to": "Ge", "length_Å": [2.454, 2.439], "ICOHP_eV": [-5.16, -5.28], "ICOBI": [0.903, 0.878]}}, {"atoms": "2 Ge, bonded to 1 H of the added atoms", "rise_Å": 0.06, "Bader_charge_e": [0.15, 0.48], "change_of_Löwdin_charge_e": 0.09, "back_bonds_an_atom": {"before": 3.5, "kept": 2.5, "broken": 1.0}, "kept_back_bonds": {"to": "Ge", "length_Å": [2.453, 2.432], "ICOHP_eV": [-5.17, -5.31], "ICOBI": [0.897, 0.918]}}, {"atoms": "1 lifted Ge, bonded to 1 H of the added atoms", "rise_Å": 1.59, "Bader_charge_e": [0.31, 0.67], "change_of_Löwdin_charge_e": 0.09, "back_bonds_an_atom": {"before": 3.0, "kept": 1.0, "broken": 2.0, "new": {"Ge": 1.0}}, "kept_back_bonds": {"to": "Ge", "length_Å": [2.495, 2.418], "ICOHP_eV": [-4.79, -5.37], "ICOBI": [0.886, 0.912]}}], "broken_back_bonds_in_the_cell": 5}, "levels_eV": {"about": "The edges are the highest filled and lowest empty levels on the mesh, from the vacuum over the top face. The whole slab's are often states of its untreated back, so the upper half's take only levels with a third or more of their weight above about the starting slab's middle, and can jump by 1 eV or more as a level crosses that share. They are a thin slab's, which may be surface states, and aren't the bulk's ionisation energy or electron affinity.", "edges": {"r²SCAN+rVV10": {"before": {"whole_slab": [-4.92, -3.54], "upper_half": [-4.92, -3.54]}, "after": {"whole_slab": [-5.51, -3.96], "upper_half": [-5.51, -3.96]}}, "HSE06": {"before": {"whole_slab": [-5.09, -3.35], "upper_half": [-5.09, -3.35]}, "after": {"whole_slab": [-5.73, -3.8], "upper_half": [-5.73, -3.8]}}}, "rise_of_the_vacuum_level_over_the_held_atoms'_potential": {"r²SCAN+rVV10": 0.63, "RPBE": 0.59, "rev-vdW-DF2": 0.59, "HSE06": 0.67}}, "other_structures": {"others_that_r²SCAN+rVV10_relaxed_to_within_0.01_to_0.2_eV_a_cell": 9}, "structure": {"about": "Relaxed in r²SCAN+rVV10, in Cartesian Å, and without its 48 deepest atoms.", "cell": [[11.313, 0.0, 0.0], [0.0, 11.313, 0.0], [0.0, 0.0, 30.0]], "added": ["H 3.29 6.15 13.67", "Cl 5.72 11.21 13.30", "Cl 8.35 8.49 13.28", "Cl 1.62 9.70 12.63", "H 9.73 1.61 11.90", "H 0.61 0.65 10.93"], "others": ["H 5.06 7.93 13.78", "Ge 4.22 7.05 12.86", "H 8.03 3.26 12.61", "H 2.26 3.47 12.52", "H 0.63 5.02 12.51", "H 6.54 4.83 12.28", "H 10.23 6.75 12.05", "H 3.98 1.76 12.01", "Ge 5.62 5.70 11.41", "Ge 11.20 5.76 11.40", "Ge 2.99 2.75 11.40", "Ge 8.69 2.62 11.39", "Ge 2.89 8.42 11.37", "Ge 6.17 10.78 11.21", "Ge 7.91 8.96 11.20", "H 10.60 10.71 10.99", "Ge 9.90 4.24 10.02", "Ge 4.26 4.26 10.01", "Ge 7.13 1.39 10.00", "Ge 1.40 7.05 10.00", "Ge 1.48 1.50 10.00", "Ge 9.81 9.88 9.98", "Ge 6.99 7.07 9.97", "Ge 4.25 9.87 9.97", "Ge 5.67 2.82 8.62", "Ge 8.48 5.66 8.62", "Ge 11.29 8.48 8.62", "Ge 2.83 0.02 8.61", "Ge 0.02 2.86 8.60", "Ge 2.83 5.65 8.59", "Ge 8.51 0.03 8.52", "Ge 5.61 8.45 8.50"]}, "run_times": ["r²SCAN+rVV10 relaxation of the starting surface in our DFT code, with other functionals' single points (80 atoms): 1,788 s on 16 vCPUs (Intel Xeon).", "r²SCAN+rVV10 relaxations of a gas in our DFT code, with other functionals' single points, 4 runs (2 to 3 atoms): 291 to 582 s each on 8 vCPUs (AMD EPYC).", "relaxations with the treatment undone, on the learned potential PET-MAD-S (1.6): 20 s on 16 vCPUs (AMD EPYC 9755).", "r²SCAN+rVV10 relaxations of the surfaces that products leave behind, in our DFT code, with other functionals' single points, 2 runs (78 to 83 atoms): 8,204 to 8,309 s each on 16 vCPUs (Intel Xeon).", "HSE06 single points in our DFT code, from r²SCAN+rVV10's states, 2 runs (80 to 86 atoms): 100 to 133 s each on one H100.", "a look for atoms to remove, on the learned potential PET-MAD-S (1.6), 2 runs: 40 to 54 s each on 16 vCPUs (Intel Xeon).", "basin hopping on the learned potentials PET-MAD-XS and PET-MAD-S (1.6), 2 runs (86 atoms): 980 to 1,563 s each on 16 vCPUs (AMD EPYC).", "random changes to structures, with no calculation: 5 s on 4 vCPUs (Intel Xeon).", "relaxations with a learned potential, and not DFT, 4 runs (86 atoms): 1 to 15 s each on one shared H100.", "r²SCAN+rVV10 relaxations of a coverage's candidates in our DFT code, with other functionals' single points (86 atoms): 3,858 s on 16 vCPUs (AMD EPYC)."]}